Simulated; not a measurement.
{"formula": "Au2NiAl", "space_group": "P4mm", "property": "optical response and colour of a metal", "method": {"name": "r²SCAN", "program": "dft", "known_error": "In our tests on 21 metals, its reflectance near 633 nm missed the measured one by 4 percentage points in the median, but by 19 to 28 in copper, TiN and AuAl₂, and in an earlier test by 38 in VN."}, "notes": ["The spectrum is that of independent particles, without local fields or spin–orbit coupling. The free electrons' damping isn't calculated, but taken as 0.1 eV. The transitions between bands are smeared by 0.1 eV, and their lifetimes, which would smooth peaks and dips, are left out.", "A reflectance is a flat surface's at normal incidence, and the colour is that of its mirror reflection in daylight. They and ε are means over polarisations. The film is free-standing and has that mean ε, and the sunlight is AM1.5G. The sphere is far smaller than the wavelength, and a value for a range is a mean over photon energy.", "r²SCAN puts the filled d bands of Au too high, so any transitions from them begin too low, in a true metal by some tenths of an eV.", "The lowest plasmon is taken as the first energy at which ε₁ rises through zero with an ε₂ under 2, or under 5 if that zero is sharp."], "structure": {"cell": {"a": 2.993, "c": 6.568}, "sites": [["Au", "1a", 0, 0, 0], ["Au", "1b", 0.5, 0.5, 0.3124], ["Ni", "1a", 0, 0, 0.5641], ["Al", "1b", 0.5, 0.5, 0.7453]], "relaxed_in": "r²SCAN", "starting_structure": "a calculated one from the Alexandria database"}, "values": {"unscreened_plasma_energy_of_free_electrons_eV": 6.5, "least_unscreened_plasma_energy_over_polarisations_eV": 6.44, "polarisation_of_plasmon_and_onset": "none, as they are those of the mean ε", "lowest_plasmon_eV": null, "interband_onset_eV": null, "reflectance_percent": {"450 nm": 50, "550 nm": 59, "633 nm": 66, "650 nm": 68}, "permittivity_at_633_nm": {"ε1": -11, "ε2": 13}, "interband_ε2": {"0.5 eV": 60, "0.75 eV": 54, "1 eV": 27, "1.25 eV": 24, "1.5 eV": 18, "2 eV": 12, "3 eV": 9.5, "5 eV": 6.3}, "plasmonic_quality_−ε1/ε2_at_633_nm": 0.84, "colour_CIELAB": {"L*": 81, "a*": 3, "b*": 9, "C*": 9}, "sunlight_absorbed_by_an_opaque_piece_percent": 32, "daylight_through_a_10_nm_film_percent": 35, "width_of_hyperbolic_range_eV": 0.0, "absorption_of_a_small_sphere_in_water_um2_per_um3": {"400 to 700 nm": 23, "700 to 1350 nm": 4.3}, "mean_interband_ε2_from_800_to_2500_nm": 38}, "ground_state": {"method": "r²SCAN", "program": "dft", "energy_above_hull_meV_per_atom": 62, "magnetic_order": "none"}, "notes_on_the_results": {"notes": ["The free electrons' plasma energy is 6.50 eV (6.5 across c and 6.4 along c). The mean ε₁ first rises through zero at 6.46 eV, but with an ε₂ of 5.3 that is too damped to count as a plasmon. The mean ε has no plasmon up to 24 eV.", "Up to 8 eV, the mean ε₂ of the transitions between bands has a local peak of 88 at 0.6 eV. It is already over 1 at 0.3 eV, the lowest energy that is looked at, so no onset is given.", "At 633 nm, by axis, ε is −13 + 13i across c and −6.0 + 11i along c. Depending on the polarisation, it reflects 71% across c and 58% along c, a contrast of 13 points.", "The absorption of a small sphere of it in water has no strong, clear peak between 0.5 and 5 eV, but rises to 67 μm² per μm³ by 5 eV. The sphere's plasmon needs ε₁ near −3.5 and a small ε₂.", "From 5.38 eV to 5.86 eV, ε₁ is negative for one polarisation and positive for another, and that is the widest of several such stretches. But to count as hyperbolic it has to be larger in size than ε₂ in both, and no such range is 0.05 eV wide. Within that stretch it comes nearest at 5.52 eV, where ε is 0.13 + 5.9i across c and −0.77 + 5.8i along c."]}, "run_times": {"this_property": ["r²SCAN single point with independent-particle optics (4 atoms, 968 k-points, 484-point k-mesh for the optics, 55 bands, k·p interpolation between the k-points): 43 s on 4 vCPUs (AMD EPYC)."]}}